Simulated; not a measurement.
{"formula": "Cs3TbF6", "space_group": "Fm-3m", "property": "orbital make-up of the electronic states", "method": {"name": "r²SCAN, with Löwdin's projections of the states", "program": "our DFT code", "known_error": "In our tests on 61 crystals, our DFT code and VASP agreed within 0.05 eV on a centre and 1 point on a share nine times in ten, but another choice of orbitals often changes a share by 10 to 60% of itself, and typically moves a centre by 0.1 eV, or by 0.3 for an early metal's d and 0.7 for a metal's p."}, "notes": ["Our DFT code projects the states on free atoms' orbitals, made orthogonal by Löwdin's method, and our own script averages over energy, so counts and shares are approximate.", "A shell's centre is the mean energy of the middle 80% of its filled states, over all its element's atoms, and its marks are the means around their 10% and 90% points. Its count includes its share of the bonds, so a formally empty shell has one too.", "What a shell has below the lowest energy that is counted, as in the 2s bands of N, O and F, is left out, so its count can be short.", "Energies are from the valence-band top, and states are counted down to −12 eV, or −17 for Cs 5p. A shell may have gaps between its marks, so its centre is a mean and needn't be a level. Weight in a distant band can pull a mark far out, and the centre too.", "The shares of the highest filled and the lowest empty state are means over any states that are degenerate with them. Those within 0.3 eV can differ, since a flatter band nearby can outweigh that state.", "The empty d shell of Cs isn't projected on, so the other atoms' shares take in part of that weight.", "The d shell of Tb is wide enough to take in part of the neighbours' states, so its weight in the filled states can be too high.", "These states are calculated without spin–orbit coupling, which would split Cs 5p.", "The remaining notes are on the crystal's structure and ground state.", "A real form can lie above another if it is made at high pressure or temperature. DFT can also misrank two forms, as r²SCAN puts rutile above anatase, and hcp Co above bcc.", "Tb is calculated as trivalent, with its 4f electrons held in the core, so their moment and levels are left out. Its PAW file is pslibrary's, regenerated with an added f projector that was set by agreement with VASP.", "Tb's filled 4f level can really lie above the anions' bands, and narrow the gap greatly.", "The gap in r²SCAN is usually too narrow, unless a real 4f level lies inside it."], "caution": "Some of these results are doubtful; see the notes after them.", "structure": {"cell": {"a": 9.96}, "sites": [["Cs", "4a", 0, 0, 0], ["Cs", "8c", 0.25, 0.25, 0.25], ["Tb", "4b", 0.5, 0.5, 0.5], ["F", "24e", 0.2812, 0, 0]], "relaxed_in": "r²SCAN", "starting_structure": "a calculated one from the Materials Project"}, "values": {"filled_shells": {"Cs 5p": {"electrons_per_atom": 5.9, "centre_eV": -5.1, "lower_mark_eV": -5.6, "upper_mark_eV": -3.7}, "Tb 5d": {"electrons_per_atom": 1.1, "centre_eV": -1.39, "lower_mark_eV": -2.4, "upper_mark_eV": -1.2}, "F 2p": {"electrons_per_atom": 5.7, "centre_eV": -0.81, "lower_mark_eV": -1.5, "upper_mark_eV": -0.3}}, "shares_within_0.3_eV_of_the_valence_band_top_percent": {"F 2p": 88, "the rest": 11}, "shares_within_0.3_eV_of_the_conduction_band_bottom_percent": {"F 2p": 1, "the rest": 99}, "shares_of_the_highest_filled_state_percent": {"F 2p": 87, "the rest": 13}, "shares_of_the_lowest_empty_state_percent": {"the rest": 100}}, "ground_state": {"method": "r²SCAN", "program": "our DFT code", "energy_above_hull_meV_per_atom": 38, "magnetic_order_without_4f_moments": "none"}, "notes_on_the_results": {"notes": ["The highest energy at which Cs 5p holds most of the states is −4.20 eV, and the next band begins 2.40 eV above that.", "The rest of the states lies in shells that aren't named, such as most elements' outer s, or in no orbital, as between the atoms. At the conduction-band bottom it is so large that the named shells are a poor description. Most metals' empty p shells aren't projected on, so their neighbours' counts and shares take in part of that weight.", "The remaining notes are on the crystal's structure and ground state.", "The crystal lies 38 meV per atom above another structure of this formula, one from OQMD in space group P2_1/c."]}, "run_times": {"this_property": ["Our DFT code, r²SCAN single point with density of states (10 atoms, 5×5×5 k-mesh, 10×10×10 k-mesh for the density of states): 8 s on 16 vCPUs (AMD EPYC)."]}}